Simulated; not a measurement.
{"formula": "RbNaHgF6", "space_group": "P312", "property": "relaxed structure and formation energy", "method": {"name": "r²SCAN", "program": "our DFT code", "known_error": "On oxides and halides in our tests, it missed measured formation enthalpies by 0.07 eV per atom and volumes by 1% on average. Its competing phases and elements may have used any of our builds. Put on one zero, their energies agreed within 0.13 meV per atom in nine of ten, but about one magnetic run in fifty ended in another state."}, "notes": ["A learned potential took the relaxation's first steps, and DFT finished it. No distortion of lower symmetry was looked for, except any that an order of spins or orbitals brings, so the crystal may be unstable against one.", "The values with spin–orbit coupling rest on a further run, with no atom moved and the spins started along c. All the others leave it out. In our tests on six compounds, our DFT code and VASP differed by 0.01 eV per atom on average in the coupling's effect on the formation energy.", "The hull is built from a list of measured and predicted phases of these elements, in the same method. Most of those were relaxed by a learned potential and then loosely by DFT, which in a few left the potential's cell as it was.", "The formation energy is relative to bcc Rb, bcc Na, solid Hg and F₂ molecules.", "Our list of phases has no other structure of this formula, so none was compared.", "The gap of a halide in r²SCAN is typically 25 to 35% too narrow, by our tests.", "r²SCAN can choose the wrong magnetic order, or give one to a crystal that really has none."], "caution": "Some of these results are doubtful; see the notes after them.", "structure": {"cell": {"a": 5.834, "c": 5.926}, "sites": [["Rb", "1a", 0, 0, 0], ["Na", "1d", "1/3", "2/3", 0.5], ["Hg", "1f", "2/3", "1/3", 0.5], ["F", "6l", 0.3816, 0.0279, 0.6955]], "relaxed_in": "r²SCAN", "before_relaxation": {"source": "a calculated one from the Alexandria database", "space_group": "P312", "cell": {"a": 5.991, "c": 5.866}, "sites": [["Rb", "1a", 0, 0, 0], ["Na", "1d", "1/3", "2/3", 0.5], ["Hg", "1f", "2/3", "1/3", 0.5], ["F", "6l", 0.3829, 0.0269, 0.7005]]}}, "values": {"formation_energy_eV_per_atom": -1.947, "energy_above_hull_meV_per_atom": 25, "cohesive_energy_eV_per_atom": 2.79, "band_gap_eV": 1.25, "gap_is_direct": false, "least_direct_gap_eV": 2.07, "density_g_per_cm3": 4.02, "volume_Å3_per_atom": 19.4, "magnetic_order": "ferromagnetic", "kind_of_order_is_decided_in_this_method": false, "net_moment_μB_per_formula_unit": 2.0, "formation_energy_with_spin_orbit_eV_per_atom": -1.96, "band_gap_with_spin_orbit_eV": 1.18, "dimensions_of_bonding": 3, "is_polar": false, "nearest_neighbours_Å": {"Hg–F": 2.08, "Na–F": 2.3, "Rb–F": 2.81}, "neighbours": {"Rb": "6 F at 2.81 Å [RbF₆ octahedron, angles 83 to 101°]", "Na": "6 F at 2.30 Å [NaF₆ octahedron, angles 75 to 97°]", "Hg": "6 F at 2.08 Å [HgF₆ octahedron, angles 84 to 92°]", "F": "1 Hg at 2.08 Å, 1 Na at 2.30 Å and 1 Rb at 2.81 Å"}, "shortest_distances_of_other_pairs_Å": {"Na–Hg": 3.37}, "lowest_mixture_of_other_formulas": [{"formula": "Rb2HgF6", "space_group": "P-3m1", "share_of_atoms": 0.5, "formation_energy_eV_per_atom": -2.011, "structure_is_from": "OQMD"}, {"formula": "NaHgF4", "space_group": "I4/mcm", "share_of_atoms": 0.333, "formation_energy_eV_per_atom": -1.907, "structure_is_by_analogy": true}, {"formula": "NaF", "space_group": "Fm-3m", "share_of_atoms": 0.111, "formation_energy_eV_per_atom": -2.951, "structure_is_from": "the Materials Project"}, {"formula": "F2", "space_group": "C2/c", "share_of_atoms": 0.056, "formation_energy_eV_per_atom": -0.048, "structure_is_from": "the Materials Project"}], "energy_above_that_mixture_meV_per_atom": 25}, "notes_on_the_results": {"notes": ["Another state ties with parallel spins, which are shown by convention.", "The lowest orders that were compared lie within 1 meV per magnetic atom of each other, so in this method the crystal would order only below about 10 K, if at all, unless other pairs of spins couple more strongly.", "Through its 6 F, Na shares edges with 3 Hg. Through its 6 F, Hg shares edges with 3 Na. That count leaves out Rb.", "The relaxed crystal is itself among the listed phases, one from Alexandria.", "The magnetic order is undecided, since the lowest states are too close to rank with confidence.", "The gap depends on the order: in r²SCAN and on the same k-points, another state, with opposed spins and no net moment, has a gap that is 0.06 eV wider.", "The band gap runs from the top of the valence bands at a point near k = (0.34, 0.32, 0.15) in the majority spin to the bottom of the conduction bands at a point near k = (0.66, −0.33, 0.1) in the other. At their nearest, the two edges' k-points lie 0.27 Å⁻¹ apart. The least direct gap within one spin lies at a point near k = (0.66, −0.33, 0.05). Here k is in the reciprocal axes of the conventional cell."]}, "run_times": {"relaxation_and_ground_state": ["The learned potential PET-MAD, first guess at the structure, which DFT may not use (9 atoms): 14 s on 4 vCPUs (AMD EPYC).", "Our DFT code, r²SCAN single point, 8 runs: from 9 s (9 atoms, 4×4×4 k-mesh, light settings) to 47 s (9 atoms, 7×7×7 k-mesh, spin-polarised) on 4 vCPUs (Intel Xeon), summing to 3.7 min.", "Our DFT code, r²SCAN single point (18 atoms, 196 k-points, spin-polarised): 11 s on 16 vCPUs (AMD EPYC).", "Our DFT code, r²SCAN relaxation (9 atoms, 4×4×4 k-mesh, spin-polarised, 5 steps): 29 s on 4 vCPUs (Intel Xeon).", "Our DFT code, r²SCAN single point with band energies, 3 runs (9 atoms, 392 k-points, spin-polarised): from 8 s (bands at 31 k-points) to 22 s (bands at 42 k-points) on 16 vCPUs, summing to 40 s.", "Our DFT code, r²SCAN single point with band energies (9 atoms, 4×4×4 k-mesh, bands at 17 k-points, spin-polarised): 21 s on 4 vCPUs (Intel Xeon).", "Our DFT code, r²SCAN+SOC single point with band energies (9 atoms, 4×4×4 k-mesh, bands at 17 k-points): 18 s on 16 vCPUs (Intel Xeon).", "Together these used 37 vCPU-minutes."]}}